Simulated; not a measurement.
{"formula": "CaMgSn6", "space_group": "P4/mmm", "property": "Bader charges", "method": {"name": "r²SCAN, with Bader's analysis of the density", "program": "our DFT code", "known_error": "In our tests on over 100 crystals, our DFT code's and VASP's mean charges of an element differed by 0.01 e in the median, and by about 0.3 e at most, in perchlorates, where our DFT code's match a calculation with all the electrons."}, "notes": ["Sites are numbered by element in the order of the structure's list, and are given only where an element's atoms differ by 0.05 e or more.", "A Bader charge is not an oxidation state: in a salt it's usually smaller, and in an alloy it also counts how the atoms share the space.", "Our own script averages the atoms' charges, and gives any maximum of the density on a bond between two like atoms of a non-metal or metalloid to those atoms.", "Electrons between the atoms, as in an electride, count as an atom's unless the density has a maximum there.", "The values leave out spin–orbit coupling.", "The remaining notes are on the crystal's structure and ground state.", "r²SCAN puts grey tin, the reference for Sn, about 0.1 eV per atom too far below white tin, the metal (against the real difference in Mehl et al., arXiv:2010.07168). So a metal's formation energy can be about 0.1 eV too high for each Sn atom, as our fit to measured intermetallics also finds, with a wide scatter. That changes its energy above the hull only where elemental Sn is a competing phase."], "structure": {"cell": {"a": 4.71, "c": 9.423}, "sites": [["Ca", "1a", 0, 0, 0], ["Mg", "1b", 0, 0, 0.5], ["Sn", "1c", 0.5, 0.5, 0], ["Sn", "1d", 0.5, 0.5, 0.5], ["Sn", "4i", 0, 0.5, 0.2586]], "relaxed_in": "r²SCAN", "starting_structure": "a calculated one from the Alexandria database"}, "values": {"mean_charges_e": {"Ca": 1.33, "Mg": 1.51, "Sn": -0.47}, "charges_of_unlike_sites_e": {"Sn1": -0.51, "Sn2": -0.41, "Sn3": -0.48}, "mean_basin_volumes_Å3": {"Ca": 14.6, "Mg": 8.1, "Sn": 31.1}}, "ground_state": {"method": "r²SCAN", "program": "our DFT code", "energy_above_hull_meV_per_atom": 135, "magnetic_order": "none"}, "run_times": {"this_property": ["Our DFT code, r²SCAN single point with Bader charges (8 atoms, 432 k-points): 18 s on 4 vCPUs (Intel Xeon)."]}}